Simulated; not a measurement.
{"formula": "Ga2SnGeS6", "space_group": "Fdd2", "property": "spin–orbit splittings at the band edges", "method": {"name": "r²SCAN with spin–orbit coupling", "program": "dft", "known_error": "In our tests on 11 semiconductors with no atom heavier than tellurium, r²SCAN's split-off energies were typically 5% under the measured ones (in Carrier and Wei, arXiv:cond-mat/0403409), while its gaps are usually too narrow, and its spin splittings have had only one test against measurement (Sakano et al., arXiv:1205.3005)."}, "notes": ["The bands, and so the gap, were made self-consistent with spin–orbit coupling, with no atom moved.", "The remaining notes are on the crystal's structure and ground state.", "The gap in r²SCAN+rVV10 is typically 20 to 30% too narrow, by our tests."], "values": {"r²SCAN_gap_without_the_coupling_eV": 1.52, "r²SCAN_gap_with_the_coupling_eV": 1.52, "valence_top_at": "Γ", "conduction_bottom_at": "Γ", "valence_spin_splitting_meV": 0, "valence_spin_splitting_coefficient_α_eV_Å": "under 0.05", "conduction_spin_splitting_meV": 1, "conduction_spin_splitting_coefficient_α_eV_Å": "under 0.05"}, "structure": {"cell": {"a": 7.167, "b": 45.27, "c": 11.646}, "sites": [["Ga", "16b", 0.0075, 0.1844, 0], ["Ga", "16b", 0.0268, 0.1336, 0.2306], ["Sn", "16b", 0.04, 0.3256, 0.0976], ["Ge", "8a", 0, 0, 0.3129], ["Ge", "8a", 0, 0, 0.8022], ["S", "16b", -0.0021, 0.0397, 0.2031], ["S", "16b", 0.0135, 0.3695, 0.924], ["S", "16b", -0.0049, 0.1441, 0.8933], ["S", "16b", 0.0074, 0.2544, 0.1773], ["S", "16b", 0.0172, 0.0392, 0.6861], ["S", "16b", 0.0923, 0.1809, 0.1857]], "relaxed_in": "r²SCAN+rVV10", "starting_structure": "a calculated one from the Materials Project"}, "ground_state": {"method": "r²SCAN+rVV10", "program": "dft", "energy_above_hull_meV_per_atom": 48, "magnetic_order": "none"}, "notes_on_the_results": {"notes": ["Without the coupling, neither edge is a threefold level that lies clear of the other bands, so no split-off energy is given.", "Spins at the valence edge: the band's two branches lie within 1 meV of each other. Near Γ they have no splitting that is linear in k, or one with a coefficient under 0.05 eV Å. The fit gives about 0.006, which is too small to be resolved here.", "Spins at the conduction edge: the band's two branches lie within 1 meV of each other. Near Γ they have no splitting that is linear in k, or one with a coefficient under 0.05 eV Å. The fit gives about 0.013, which is too small to be resolved here."]}, "run_times": {"this_property": ["r²SCAN single point (40 atoms, 15 k-points): 49 s on 4 vCPUs (Intel Xeon).", "r²SCAN single point (40 atoms, 45 k-points): 22 s on 16 vCPUs (AMD EPYC).", "r²SCAN single point with band energies, 3 runs (40 atoms, 15 k-points): from 16 s (bands at 7 k-points) to 32 s (bands at 36 k-points) on 16 vCPUs, summing to 79 s.", "r²SCAN+SOC single point with band energies (40 atoms, 15 k-points, with a search for the band edges over many further k-points): 3.5 min on 16 vCPUs (AMD EPYC).", "Together these used 87 vCPU-minutes."]}}